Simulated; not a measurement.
{"step": "CHNH2* → CNH2* + H*", "face": "Ni₂Al₃(10-11)", "about": "Part of a network of reactions for the thermal atomic layer deposition of Ni2Al3 on itself. The slab was cut from the crystal at rev-vdW-DF2's lattice (a = 4.023, c = 4.895 Å), and is 8.5 Å thick, with its lowest 56% of atoms held and Al outermost. In rev-vdW-DF2 it had the lowest surface energy of 27 endings of 9 low-index faces that aren't polar, each in its smallest cell, at chemical potentials midway between those of the film's equilibria with its two neighbouring solids. In rev-vdW-DF2's tests of this slab with Cl, CO and an adatom, a finer k-mesh than the energies' moved an energy of adsorption by up to 0.01 eV (0.9%), a wider cell (where the site was the same) by 0.01 eV (0.9%), and more held layers by 0.04 eV (2.9%), where the percentages are of those energies' mean size.", "method": "Plane-wave PAW DFT in our DFT code. rev-vdW-DF2 made the structures and vibrations, from starts that learned potentials proposed, and r²SCAN+rVV10, optB88-vdW and RPBE are single points on those structures. optB88-vdW is close kin to rev-vdW-DF2, so their agreement shows little, and RPBE has no dispersion, so it binds large fragments too weakly. A star marks what is adsorbed. Each fragment is alone in its cell on a clean face, where a film that grows is crowded and rough. Energies are electronic, with no zero-point energy unless they say so. The slab is Al60Ni30, with its lowest 50 atoms held, in a cell of 1.21 nm² by 25 Å, with a dipole correction. Its k-mesh is 2×2 shifted for structures and 3×3 for energies, which are extrapolated from a Gaussian smearing of 0.2 eV. Each energy had a search for lower electronic states. rev-vdW-DF2's also tested for a magnet, and the other methods have spin only where it found one. Wavenumbers are with the slab held still, so by the reduced mass the stretch of a bond to one of its atoms is too low, by up to about half where that atom is much the lighter. Reactants and products are each at their lowest found, and apart, from runs that aren't among those timed here. Atoms count as bonded within 1.22 times the sum of their covalent radii plus 0.1 Å, and hollows of different stacking aren't told apart.", "search": "The learned potential PET-MAD began 18 scans and 40 guesses with the bonds half made, and refined the lowest, which it also tried at 24 other places. Another learned potential climbed from 32 copies of the lowest tops. DFT tried 3 of the lowest paths, and a lower one may exist. Moves between sites and conformers are taken to be faster than the step. One calculator jumped between all these structures, which is the likely cause of any warning on its trajectory's energy.", "known_errors": ["Against 15 barriers of small molecules on Ru, Rh, Ir and NiAl, derived from measurements (three are those of functionals that match molecular beams, one of them RPBE), the mean absolute error was 0.41 eV (46% of the mean size) in rev-vdW-DF2, 0.50 (55%) in r²SCAN+rVV10, 0.35 (39%) in optB88-vdW and 0.16 (18%) in RPBE. On average rev-vdW-DF2 put the 7 from the gas 0.56 eV (77%) too low, the 5 splittings on the surface 0.29 eV (31%) too low and the 3 recombinations 0.28 eV (22%) too high. In rev-vdW-DF2, 29 differences between them of over 0.2 eV (0.87 on average) were 58% off, and 86% had the right sign. So rev-vdW-DF2 missed our pass mark (0.2 eV and 25%, with differences under 50% off and 85% right in sign). RPBE met it. Trends between faces are barely tested. No measured case had a halogen, a precursor or a large ligand, or was on Mo or a silicide.", "A random 162 steps were searched again on PET-MAD alone, about three times as hard and from another seed. In rev-vdW-DF2 its top was over 0.1 eV lower (about 14% of a typical barrier) in 24, and that much higher in 11. Only 10 of the lower ones were converged saddles that lead to the products, and those were at most 0.5 eV lower.", "As a test of the program alone, VASP made r²SCAN+rVV10 single points on the same structures for 1099 steps of smaller fragments without spin. Its barriers differed from our DFT code's by a mean 0.004 eV (0.6% of their mean size), and by at most 0.03."], "outcome": "The top is a saddle that was converged on DFT's forces, with a negative curvature along its mode. DFT relaxations from its two sides gave the structures before and after it. Those could stop at 0.05 eV/Å, so either may be a shelf and no true minimum.", "top_above_the_reactants_eV": {"rev-vdW-DF2": 1.47, "r²SCAN+rVV10": 1.43, "optB88-vdW": 1.52, "RPBE": 1.61, "range": "0.18 eV, 12% of their mean size (0.09 eV without RPBE)"}, "reaction_energy_eV": {"rev-vdW-DF2": 0.06, "r²SCAN+rVV10": -0.11, "optB88-vdW": 0.04, "RPBE": 0.17, "range": "0.28 eV, of values near zero (0.17 eV without RPBE)", "signs": "differ"}, "rates": {"about": "By transition-state theory, at kT/h over the highest in free energy of the top and the two sides, with no tunnelling, diffusion or count of equivalent paths. Where two fragments meet, a constant is per site, and is to be multiplied by both coverages. The adsorbate's atoms vibrate harmonically on a rigid slab, with imaginary modes and those under 50 cm⁻¹ raised to that, which understates the entropy of what is loosely bound.", "°C": [200, 300, 400], "forward": {"rev-vdW-DF2_zero_point_change_to_the_top_eV": -0.18, "rev-vdW-DF2_prefactor_over_the_top_at_300_°C_per_s": "1.4e+13", "log10_rate_constant_per_s": {"rev-vdW-DF2": [-0.7, 1.8, 3.6], "r²SCAN+rVV10": [-0.2, 2.2, 3.9], "optB88-vdW": [-1.2, 1.3, 3.2], "RPBE": [-2.1, 0.6, 2.5], "range": [1.9, 1.6, 1.4], "range_without_RPBE": [1.0, 0.9, 0.7]}}, "backward": {"rev-vdW-DF2_zero_point_change_to_the_top_eV": -0.04, "rev-vdW-DF2_prefactor_over_the_top_at_300_°C_per_s": "8.4e+12", "log10_rate_constant_per_s": {"rev-vdW-DF2": [-1.8, 0.8, 2.7], "r²SCAN+rVV10": [-3.0, -0.2, 1.8], "optB88-vdW": [-2.4, 0.3, 2.2], "RPBE": [-2.0, 0.6, 2.5], "range": [1.2, 1.0, 0.9], "range_without_RPBE": [1.2, 1.0, 0.9]}}}, "in_rev-vdW-DF2": {"apart": {"CHNH2*": "C to 2 Al; N to 1 Al", "CNH2*": "C to 4 Al; N to 1 Al", "H*": "H to 1 Al"}, "along_the_path": {"before": {"eV_against_the_top_on_the_structures_mesh": -0.83, "parting_C1–H2_Å": 1.11, "bonded": "C to 4 Al; N to 1 Al"}, "top": {"eV_against_the_top_on_the_structures_mesh": 0.0, "parting_C1–H2_Å": 1.63, "bonded": "C to 4 Al; H to 1 Al; N to 1 Al"}, "after": {"eV_against_the_top_on_the_structures_mesh": -1.24, "parting_C1–H2_Å": 2.97, "bonded": "C to 4 Al; H to 1 Al; N to 1 Al"}}, "at_the_top": {"bonds_to_the_slab_Å": {"C1–Al(s)": [2.08, 2.08, 2.19, 2.24], "H2–Al(s)": [1.71], "N3–Al(s)": [2.09]}, "own_bonds_Å": {"C1–N3": 1.48, "N3–H4": 1.03, "N3–H5": 1.03}, "bader_charge_e": -2.21, "bader_charges_e": {"C1": -1.33, "H2": -0.44, "N3": -1.18, "H4": 0.37, "H5": 0.37}, "work_function_eV": {"clean": 3.87, "with_it": 3.5}, "largest_move_of_a_slab_atom_Å": 0.39, "wavenumbers_cm-1": "1144i 204 236 323 405 442 548 627 820 995 1105 1498 1553 3273 3360", "structure_Å": "C1 0.00 0.00 0.91; H2 -0.72 -1.20 1.76; N3 0.55 0.91 1.95; H4 -0.16 1.38 2.54; H5 1.29 0.52 2.54; Al(s) 1.54 -0.94 -0.12; Al(s) -1.56 0.91 -0.12; Al(s) 1.07 1.80 0.13; Al(s) -1.06 -1.78 0.19"}}, "run_times": ["a search for a fragment's poses with the learned potential PET-MAD (95 atoms): 215 s on 16 vCPUs (Intel Xeon).", "a search for a step's saddles with the learned potential PET-MAD (95 atoms): 655 s on 16 vCPUs (Intel Xeon).", "rev-vdW-DF2 search for a saddle and its ends in our DFT code, with the learned potential PET-MAD choosing the steps (95 atoms): 906 s on 16 vCPUs (Intel Xeon).", "rev-vdW-DF2 relaxation of a slab in our DFT code (90 atoms): 31 s on 16 vCPUs (AMD EPYC).", "rev-vdW-DF2 single point on a slab in our DFT code, with a search for lower electronic states, 3 runs (90 to 95 atoms): 43 to 650 s each on 16 vCPUs (Intel Xeon).", "r²SCAN+rVV10 single point on a slab in our DFT code, with a search for lower electronic states, 2 runs (90 to 95 atoms): 135 to 140 s each on 16 vCPUs (AMD EPYC).", "optB88-vdW single point on a slab in our DFT code, with a search for lower electronic states, 2 runs (90 to 95 atoms): 32 to 73 s each on 16 vCPUs (AMD EPYC, Intel Xeon).", "RPBE single point on a slab in our DFT code, with a search for lower electronic states, 2 runs (90 to 95 atoms): 42 to 58 s each on 16 vCPUs (AMD EPYC, Intel Xeon).", "searches for saddles and their ends with a learned potential, and not DFT (95 atoms): 17 s on one shared H100.", "rev-vdW-DF2 force constants of an adsorbate by finite differences in our DFT code (95 atoms): 746 s on 16 vCPUs (Intel Xeon)."]}